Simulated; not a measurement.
{"formula": "RbGeIBr2", "space_group": "P2_1/m", "property": "orbital make-up of the electronic states", "method": {"name": "r²SCAN+rVV10, with Löwdin's projections of the states", "program": "our DFT code", "known_error": "In our tests on 61 crystals, our DFT code and VASP agreed within 0.05 eV on a centre and 1 point on a share nine times in ten, but another choice of orbitals often changes a share by 10 to 60% of itself, and typically moves a centre by 0.1 eV, or by 0.3 for an early metal's d and 0.7 for a metal's p."}, "notes": ["Our DFT code projects the states on free atoms' orbitals, made orthogonal by Löwdin's method, and our own script averages over energy, so counts and shares are approximate.", "A shell's centre is the mean energy of the middle 80% of its filled states, over all its element's atoms, and its marks are the means around their 10% and 90% points. Its count includes its share of the bonds, so a formally empty shell has one too.", "Energies are from the valence-band top, and states are counted down to −17 eV. A shell may have gaps between its marks, so its centre is a mean and needn't be a level. Weight in a distant band can pull a mark far out, and the centre too.", "The shares of the highest filled and the lowest empty state are means over any states that are degenerate with them. Those within 0.3 eV can differ, since a flatter band nearby can outweigh that state.", "The rest of the states lies in shells that aren't named, such as most elements' outer s, or in no orbital, as between the atoms. Most metals' empty p shells aren't projected on, so their neighbours' counts and shares take in part of that weight.", "These states are calculated without spin–orbit coupling, which would split Br 4p, I 5p and Rb 4p.", "The remaining notes are on the crystal's structure and ground state.", "The gap of a halide in r²SCAN+rVV10 is typically 25 to 35% too narrow, by our tests.", "With spin–orbit coupling a gap in r²SCAN+rVV10 is usually too narrow, so it needn't be nearer the real one than the gap without."], "structure": {"cell": {"a": 6.312, "b": 7.364, "c": 7.956, "beta": 104.78}, "sites": [["Rb", "2e", 0.1943, 0.25, 0.3036], ["Ge", "2e", 0.417, 0.25, 0.8885], ["I", "2e", 0.8354, 0.25, 0.8572], ["Br", "4f", 0.3005, -0.0045, 0.6802]], "relaxed_in": "r²SCAN+rVV10", "starting_structure": "a calculated one, made by putting other elements into a structure from the Materials Project or the Crystallography Open Database and relaxing it with the learned potential PET-OMat"}, "values": {"filled_shells": {"Rb 4p": {"electrons_per_atom": 6.0, "centre_eV": -9.66, "lower_mark_eV": -9.7, "upper_mark_eV": -9.6}, "Ge 4s": {"electrons_per_atom": 1.8, "centre_eV": -5.92, "lower_mark_eV": -10.1, "upper_mark_eV": -0.3}, "Ge 4p": {"electrons_per_atom": 1.9, "centre_eV": null, "lower_mark_eV": null, "upper_mark_eV": -0.3}, "I 5p": {"electrons_per_atom": 5.3, "centre_eV": -1.09, "lower_mark_eV": -3.0, "upper_mark_eV": -0.2}, "Br 4p": {"electrons_per_atom": 5.4, "centre_eV": -1.85, "lower_mark_eV": -3.7, "upper_mark_eV": -0.6}}, "shares_within_0.3_eV_of_the_valence_band_top_percent": {"I 5p": 40, "Br 4p": 32, "Ge 4s": 14, "Ge 4p": 13, "the rest": 1}, "shares_within_0.3_eV_of_the_conduction_band_bottom_percent": {"Ge 4p": 61, "I 5p": 14, "Br 4p": 6, "Ge 4s": 4, "the rest": 15}, "shares_of_the_highest_filled_state_percent": {"I 5p": 31, "Br 4p": 29, "Ge 4s": 21, "Ge 4p": 18, "the rest": 1}, "shares_of_the_lowest_empty_state_percent": {"Ge 4p": 61, "I 5p": 12, "Br 4p": 6, "Ge 4s": 5, "the rest": 16}}, "ground_state": {"method": "r²SCAN+rVV10", "program": "our DFT code", "energy_above_hull_meV_per_atom": 8, "magnetic_order": "none"}, "notes_on_the_results": {"notes": ["Part of Ge 4p lies far down, among the s bands, which pull its lower mark down to −12.0 eV, and can pull its centre too, which comes out at −3.13 eV, so neither is given as a value.", "The highest energy at which Rb 4p holds most of the states is −9.59 eV, and the next band begins 2.25 eV above that."]}, "run_times": {"this_property": ["Our DFT code, r²SCAN+rVV10 single point with density of states (10 atoms, 4×4×4 k-mesh, 576-point k-mesh for the density of states): 60 s on 16 vCPUs (Intel Xeon)."]}}